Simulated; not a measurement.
{"material": "R-3m Y₂C(0001) on P6₃/mmc MnSb(10-11)", "family": "joints between two conductors", "design": {"substrate": "MnSb", "film": "Y2C", "fit": 1}, "method": "One abrupt interface between two stoichiometric slabs in vacuum, at 0 K, with the film strained to the substrate. Indices are on the axes of each space group's standard setting. Each crystal was relaxed beforehand in r²SCAN+rVV10 in VASP. The learned potential PET-MAD ranked its faces and endings, and with D3 chose the arrangement, and but for magnetic metals and some other magnets set the film's thinning and inner displacements and each slab's far face, which DFT holds as they are. r²SCAN+rVV10 in our DFT code (PAW, 480 eV, dipole correction) relaxed up to 6 Å on each side of the interface, and the same atoms of each slab alone, for up to three pairs of endings. The values are those of the pair with the highest work of separation less the cost of its two cuts, which is the potential's less what the bare slabs gain in DFT.", "check_against_measurements": {"summary": "The works were compared with published values for 30 pairs. The 6 pairs of solid elements, whose values rest on estimated surface energies, were 0.27 J/m² off (root mean square), but the 24 of a metal on a carbide, nitride or boride, mostly measured as liquid drops and then raised by 28% (the median by which the solid metals' calculated surface energies exceed their liquids' measured surface tensions), were 1.3 J/m² too high on average, and their differences hardly beat predicting none (1.15 against 1.26 J/m²). The work functions of 41 faces, nearly all of elements, were 0.31 eV off, and 0.11 eV too low on average. Works between other compounds, and the distance, are unchecked. About a fifth of the library was added after this comparison: most of its magnets, ordered alloys and semimetals, every crystal of over 24 atoms, and those with Pr, Nd or a noble gas.", "properties": {"work of separation": {"bar": "missed, with an error in a change of 1.18 J/m², against a bar of 0.45 and 1.44 for predicting no change", "least_change_taken_as_resolved": "1.45 J/m²"}, "contact potential": {"bar": "missed, with an error in a change of 0.41 eV, against a bar of 0.30 and 0.82 for predicting no change", "least_change_taken_as_resolved": "0.45 eV"}}}, "warnings": ["r²SCAN often makes a magnetic metal's moments too large, as it may MnSb's.", "Nothing tests how far the two crystals would react in time, or whether this interface could be grown. Other faces, endings or oxygen contents can give very different values."], "substrate": {"formula": "MnSb", "space_group": "P6_3/mmc", "lattice_lengths_A": [4.125, 4.125, 5.763], "face": "(10-11)", "cells_in_the_ending": 1, "outer_planes_before_relaxing": "MnSb, Sb at 0.5 Å, Mn at 1.8 Å", "on_the_relaxed_bare_face": "each element's outermost atom lies at a depth of 0.0 Å for Sb and 0.4 Å for Mn", "bare_work_function_eV": 4.71}, "film": {"formula": "Y2C", "space_group": "R-3m", "lattice_lengths_A": [3.61, 3.61, 18.305], "face": "(0001)", "cells_in_the_ending": 1, "outer_planes_before_relaxing": "Y, C at 1.3 Å, Y at 2.7 Å", "on_the_relaxed_bare_face": "each element's outermost atom lies at a depth of 0.0 Å for Y and 1.2 Å for C", "note": "The lattice lengths are the unstrained crystal's, and the bare levels the strained film's.", "bare_work_function_eV": 4.02}, "fit": "10 cells of Y₂C(0001) on 4 of MnSb(10-11), with [2-1-10] along [2-1-1-3], in 111.9 Å² and 124 atoms; the film is strained by +1.7% and −2.6% in the plane and +0.5% along its normal", "values": {"work_of_separation_J_per_m2": 2.72, "shortest_distance_across_A": 2.96, "contact_potential_eV": -0.69}, "standard_errors": {"work_of_separation_J_per_m2": 0.33, "contact_potential_eV": 0.58, "shortest_distance_across_A": 0.34}, "definitions": {"work_of_separation_J_per_m2": "The energy to part the interface into two relaxed slabs, with the film still strained.", "shortest_distance_across_A": "The shortest distance between an atom of the substrate and one of the film.", "contact_potential_eV": "The film's work function less the substrate's, on the bare faces that join.", "standard_errors": "Rough allowances for tied endings, a field in a slab, charge in r²SCAN's bands or a semimetal's gap on the k-mesh. They aren't statistical, and leave out the method's own error."}, "search": ["the learned potential PET-MAD, with D3's dispersion, relaxed 32 placings of 2 pairs of endings, and has a work of separation of 2.61 J/m² for this one", "MnSb ends, before relaxing and in one cell of its face, in MnSb, Sb at 0.5 Å, Mn at 1.8 Å", "Y₂C ends, before relaxing and in one cell of its face, in Y, C at 1.3 Å, Y at 2.7 Å", "the potential has no spin, and was given V in place of Mn", "in the search, magnetic MnSb kept its bulk's structure throughout"], "other_endings": ["in the same DFT with MnSb ending in Mn, MnSb at 1.4 Å, Sb at 1.8 Å, which ranks 0.58 J/m² behind: contact potential +0.48 eV and work of separation 2.06 J/m², with a bare work function of 3.54 eV for MnSb and C–Mn nearest across (its joined cell's furthest atom, of C, moved 0.92 Å; less sure, for an unsettled relaxation)", "another pair of endings ties with the first, in this ranking or in the potential's alone, so its values could have come first"], "bonding": "shortest distance across 2.96 Å (Y–Sb, the film's atom first); contacts within 1.17 times their covalent radii and 0.7 Å of both atoms' shortest: Y–Sb 18.8 per nm² at 2.96–3.75 Å, Y–Mn 8.0 per nm² at 3.18–3.71 Å", "magnetism": ["bulk MnSb is ferromagnetic, with 3.8 µB on Mn and 3.7 µB for each formula unit, which came lowest from 6 collinear starts in VASP's r²SCAN before it was relaxed, by 80 meV for each magnetic atom; longer and non-collinear orders weren't tried, and the real crystal's may differ", "in our DFT code's spheres, which differ from VASP's, its magnetic atoms nearest the interface have 3.7 to 3.8 µB on Mn, against 3.9 µB on Mn at the bare face; inside the slab they have 3.8 µB on Mn", "with spins started as in the bulk, the joined cell has 118.4 µB, and its parts 120.8"], "moments_of_the_structures_atoms_bohr_magnetons": [4.4, -0.17, 3.98, -0.13, 3.83, -0.17, 3.81, -0.17, 3.75, -0.16, 3.88, -0.15, 3.83, -0.13, 3.75, -0.09, 4.4, -0.17, 3.98, -0.13, 3.83, -0.17, 3.81, -0.17, 3.75, -0.16, 3.92, -0.15, 3.77, -0.12, 3.79, -0.1, 4.4, -0.17, 3.98, -0.13, 3.83, -0.17, 3.82, -0.18, 3.75, -0.17, 3.9, -0.15, 3.9, -0.12, 3.75, -0.08, 4.4, -0.17, 3.98, -0.13, 3.83, -0.17, 3.81, -0.17, 3.75, -0.17, 3.93, -0.16, 3.81, -0.12, 3.7, -0.1, -0.02, 0.01, -0.04, -0.03, 0.0, -0.01, 0.01, 0.01, -0.03, -0.03, 0.01, -0.02, -0.01, 0.01, -0.03, -0.03, 0.01, -0.04, -0.01, 0.01, -0.03, -0.03, 0.01, -0.06, -0.04, 0.0, -0.04, -0.02, 0.01, -0.02, -0.04, 0.0, -0.04, -0.02, 0.0, -0.03, -0.02, 0.01, -0.04, -0.02, -0.0, -0.02, -0.02, 0.01, -0.04, -0.04, -0.0, 0.0, 0.02, 0.01, -0.02, -0.03, 0.01, -0.01, -0.0, 0.0, -0.04, -0.03, 0.02, -0.04], "structure": {"cell_A": [[2.062, 6.78, 0.0], [-14.436, 6.78, 0.0], [0.0, 0.0, 35.84]], "symbols": "Mn Sb Mn Sb Mn Sb Mn Sb Mn Sb Mn Sb Mn Sb Mn Sb Mn Sb Mn Sb Mn Sb Mn Sb Mn Sb Mn Sb Mn Sb Mn Sb Mn Sb Mn Sb Mn Sb Mn Sb Mn Sb Mn Sb Mn Sb Mn Sb Mn Sb Mn Sb Mn Sb Mn Sb Mn Sb Mn Sb Mn Sb Mn Sb Y C Y Y C Y Y C Y Y C Y Y C Y Y C Y Y C Y Y C Y Y C Y Y C Y Y C Y Y C Y Y C Y Y C Y Y C Y Y C Y Y C Y Y C Y Y C Y Y C Y", "substrate_atoms": 64, "positions_from_the_learned_potential_A": [[-12.37, 6.03, 6.88], [-8.25, 8.51, 8.14], [-10.31, 10.36, 8.4], [-10.31, 5.44, 8.65], [-10.31, 7.92, 9.91], [-10.31, 10.39, 11.18], [-10.31, 5.47, 11.43], [-8.25, 7.32, 11.68], [-8.25, 9.8, 12.95], [-10.31, 5.5, 14.21], [-8.25, 7.35, 14.47], [-10.31, 9.2, 14.72], [-10.31, 11.68, 15.99], [-8.25, 7.38, 17.25], [-10.31, 9.23, 17.5], [-8.25, 11.08, 17.76], [-8.25, 6.03, 6.88], [-4.12, 8.51, 8.14], [-6.19, 10.36, 8.4], [-6.19, 5.44, 8.65], [-6.19, 7.92, 9.91], [-6.19, 10.39, 11.18], [-6.19, 5.47, 11.43], [-4.12, 7.32, 11.68], [-6.19, 3.02, 12.95], [-6.19, 5.5, 14.21], [-4.12, 7.35, 14.47], [-6.19, 9.2, 14.72], [-8.25, 4.9, 15.99], [-4.12, 7.38, 17.25], [-6.19, 9.23, 17.5], [-6.19, 4.3, 17.76], [-0.0, 6.03, 6.88], [-12.37, 8.51, 8.14], [-0.0, 3.58, 8.4], [-12.37, 12.22, 8.65], [-0.0, 1.13, 9.91], [0.0, 3.61, 11.18], [-12.37, 12.25, 11.43], [-12.37, 7.32, 11.68], [-12.37, 9.8, 12.95], [-12.37, 12.28, 14.21], [-12.37, 7.35, 14.47], [-0.0, 2.42, 14.72], [0.0, 4.9, 15.99], [-12.37, 7.38, 17.25], [0.0, 2.45, 17.5], [-12.37, 11.08, 17.76], [-4.12, 6.03, 6.88], [-2.06, 1.73, 8.14], [-4.12, 3.58, 8.4], [-2.06, 5.44, 8.65], [-2.06, 7.92, 9.91], [-4.12, 3.61, 11.18], [-2.06, 5.47, 11.43], [-0.0, 7.32, 11.68], [-2.06, 3.02, 12.95], [-2.06, 5.5, 14.21], [0.0, 7.35, 14.47], [-4.12, 2.42, 14.72], [-4.12, 4.9, 15.99], [0.0, 7.38, 17.25], [-4.12, 2.45, 17.5], [-2.06, 4.3, 17.76], [-4.96, 5.43, 28.96], [-6.95, 6.11, 27.66], [-6.47, 4.09, 26.27], [-6.95, 6.16, 22.77], [-6.42, 4.15, 21.52], [-4.82, 5.49, 20.12], [-10.95, 7.47, 28.96], [-12.93, 8.15, 27.66], [-12.45, 6.12, 26.27], [-12.93, 8.08, 22.85], [-12.49, 6.15, 21.43], [-10.9, 7.46, 20.06], [-7.44, 8.15, 28.96], [-9.43, 8.83, 27.66], [-8.95, 6.8, 26.27], [-9.42, 8.84, 22.81], [-8.94, 6.84, 21.44], [-7.45, 8.28, 20.11], [-3.93, 8.82, 28.96], [-5.92, 9.5, 27.66], [-5.44, 7.48, 26.27], [-5.91, 9.56, 22.8], [-5.43, 7.51, 21.49], [-3.93, 8.89, 20.08], [1.02, 3.4, 28.96], [-0.97, 4.08, 27.66], [-0.49, 2.05, 26.27], [-1.01, 4.07, 22.87], [-0.51, 1.99, 21.64], [0.98, 3.34, 20.29], [-9.91, 10.86, 28.96], [-11.9, 11.54, 27.66], [-11.42, 9.51, 26.27], [-11.92, 11.56, 22.83], [-11.43, 9.49, 21.61], [-10.02, 10.88, 20.14], [-8.47, 4.76, 28.96], [-10.46, 5.44, 27.66], [-7.91, 10.19, 26.27], [-10.45, 5.46, 22.75], [-7.9, 10.24, 21.54], [-8.37, 4.82, 20.05], [-1.46, 6.11, 28.96], [-3.45, 6.79, 27.66], [-2.97, 4.76, 26.27], [-3.47, 6.81, 22.83], [-2.94, 4.77, 21.54], [-1.43, 6.16, 20.12], [-0.02, 0.01, 28.96], [0.06, 7.47, 27.66], [0.54, 5.44, 26.27], [0.04, 7.41, 22.87], [0.51, 5.44, 21.48], [2.04, 6.79, 20.02], [-2.49, 2.72, 28.96], [-4.48, 3.4, 27.66], [-1.93, 8.15, 26.27], [-4.49, 3.41, 22.83], [-1.95, 8.13, 21.56], [-2.45, 2.65, 20.2]], "relaxed_positions_A": [[-12.37, 6.03, 6.88], [-8.25, 8.51, 8.14], [-10.31, 10.36, 8.4], [-10.31, 5.44, 8.65], [-10.31, 7.92, 9.91], [-10.31, 10.39, 11.18], [-10.31, 5.47, 11.43], [-8.25, 7.32, 11.68], [-8.25, 9.8, 12.91], [-10.31, 5.51, 14.19], [-8.26, 7.35, 14.52], [-10.3, 9.23, 14.61], [-10.27, 11.67, 15.97], [-8.29, 7.18, 17.35], [-10.27, 9.05, 17.31], [-8.18, 10.84, 17.66], [-8.25, 6.03, 6.88], [-4.12, 8.51, 8.14], [-6.19, 10.36, 8.4], [-6.19, 5.44, 8.65], [-6.19, 7.92, 9.91], [-6.19, 10.39, 11.18], [-6.19, 5.47, 11.43], [-4.12, 7.32, 11.68], [-6.19, 3.02, 12.91], [-6.19, 5.5, 14.18], [-4.11, 7.36, 14.54], [-6.19, 9.2, 14.61], [-8.25, 4.83, 15.92], [-4.05, 7.19, 17.46], [-6.12, 9.01, 17.32], [-6.23, 4.1, 17.65], [0.0, 6.03, 6.88], [-12.37, 8.51, 8.14], [0.0, 3.58, 8.4], [-12.37, 12.22, 8.65], [0.0, 1.13, 9.91], [0.0, 3.61, 11.18], [-12.37, 12.25, 11.43], [-12.37, 7.32, 11.68], [-12.37, 9.81, 12.91], [-12.36, 12.31, 14.19], [-12.38, 7.38, 14.53], [0.0, 2.49, 14.62], [0.03, 4.94, 16.02], [-12.42, 7.33, 17.37], [-0.01, 2.34, 17.32], [-12.25, 11.01, 17.67], [-4.12, 6.03, 6.88], [-2.06, 1.73, 8.14], [-4.12, 3.58, 8.4], [-2.06, 5.44, 8.65], [-2.06, 7.92, 9.91], [-4.12, 3.61, 11.18], [-2.06, 5.47, 11.43], [0.0, 7.32, 11.68], [-2.06, 3.03, 12.92], [-2.04, 5.52, 14.19], [0.02, 7.4, 14.56], [-4.13, 2.46, 14.62], [-4.14, 4.88, 15.95], [0.01, 7.35, 17.49], [-4.13, 2.34, 17.33], [-2.07, 4.2, 17.63], [-4.93, 5.42, 28.9], [-6.92, 6.1, 27.59], [-6.44, 4.08, 26.21], [-6.95, 6.08, 22.76], [-6.44, 4.06, 21.51], [-4.87, 5.38, 20.09], [-10.91, 7.46, 28.9], [-12.9, 8.14, 27.59], [-12.42, 6.11, 26.21], [-12.94, 8.04, 22.79], [-12.46, 6.06, 21.42], [-10.86, 7.41, 20.06], [-7.4, 8.14, 28.9], [-9.39, 8.82, 27.59], [-8.91, 6.79, 26.21], [-9.43, 8.79, 22.78], [-8.92, 6.75, 21.44], [-7.43, 8.21, 20.1], [-3.9, 8.81, 28.9], [-5.89, 9.49, 27.59], [-5.41, 7.47, 26.21], [-5.92, 9.48, 22.76], [-5.44, 7.42, 21.44], [-3.93, 8.83, 20.09], [1.05, 3.39, 28.9], [-0.94, 4.07, 27.59], [-0.46, 2.04, 26.21], [-1.0, 4.01, 22.81], [-0.5, 1.94, 21.54], [0.99, 3.29, 20.21], [-9.88, 10.85, 28.9], [-11.87, 11.53, 27.59], [-11.39, 9.5, 26.21], [-11.92, 11.48, 22.76], [-11.43, 9.42, 21.5], [-9.97, 10.83, 20.1], [-8.44, 4.75, 28.9], [-10.42, 5.43, 27.59], [-7.88, 10.18, 26.21], [-10.45, 5.4, 22.75], [-7.92, 10.17, 21.5], [-8.38, 4.74, 20.03], [-1.42, 6.1, 28.9], [-3.41, 6.78, 27.59], [-2.93, 4.75, 26.21], [-3.47, 6.73, 22.78], [-2.96, 4.7, 21.49], [-1.48, 6.09, 20.08], [0.02, 0.0, 28.9], [0.1, 7.46, 27.59], [0.58, 5.43, 26.21], [0.04, 7.36, 22.79], [0.5, 5.36, 21.41], [2.05, 6.73, 19.99], [-2.45, 2.71, 28.9], [-4.44, 3.39, 27.59], [-1.9, 8.14, 26.21], [-4.48, 3.34, 22.79], [-1.95, 8.07, 21.5], [-2.44, 2.61, 20.15]], "largest_force_eV_per_A": 0.071}, "run_times": ["structure search with the learned potential PET-MAD and D3 (124 atoms): 215 s on 16 vCPUs (AMD EPYC).", "r²SCAN+rVV10 relaxation of a slab in our DFT code, 7 runs (64 to 124 atoms): 336 to 4,100 s each on 16 vCPUs (AMD EPYC, Intel Xeon).", "r²SCAN+rVV10 single point of a slab in our DFT code, 2 runs (124 atoms): 654 to 992 s each on 60 vCPUs (AMD EPYC, Intel Xeon).", "r²SCAN+rVV10 single point of a slab in our DFT code, 2 runs (64 atoms): 78 to 80 s each on 16 vCPUs (AMD EPYC).", "r²SCAN+rVV10 relaxation of a slab in our DFT code (60 atoms): 251 s on 16 vCPUs (Intel Xeon).", "r²SCAN+rVV10 single point of a slab in our DFT code (60 atoms): 78 s on 16 vCPUs (AMD EPYC)."]}